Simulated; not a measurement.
{"fragment": "Co(EtCp)2", "formula": "CoC14H18", "covered_by": "H*, 12 in the cell, or 8.1 a nm²", "abbreviations": {"EtCp": "ethylcyclopentadienyl, C7H9"}, "face": "CoSi₂(111)", "about": "Part of a network of reactions for the thermal atomic layer deposition of CoSi2 on itself. The slab was cut from the crystal at rev-vdW-DF2's lattice (a = 5.349 Å), and is 10.7 Å thick, with its lowest 50% of atoms held and Si outermost. In rev-vdW-DF2 it had the lowest surface energy of 18 endings of 9 low-index faces that aren't polar, each in its smallest cell, at chemical potentials midway between those of the film's equilibria with its two neighbouring solids. In rev-vdW-DF2's tests of this slab with Cl, CO and an adatom, a finer k-mesh than the energies' moved an energy of adsorption by up to 0.02 eV (1.6%), a wider cell (where the site was the same) by 0.01 eV (1.2%), and more held layers by 0.09 eV (7.5%), where the percentages are of those energies' mean size.", "method": "Plane-wave PAW DFT in our DFT code. rev-vdW-DF2 made the structures and vibrations, from starts that learned potentials proposed, and r²SCAN+rVV10, optB88-vdW and RPBE are single points on those structures. optB88-vdW is close kin to rev-vdW-DF2, so their agreement shows little. RPBE has no dispersion, so it binds large fragments too weakly, to the slab and to each other. A star marks what is adsorbed. Energies are electronic, with no zero-point energy unless they say so. PET-MAD ran with D3 dispersion. The slab is Co48Si96, with its lowest 72 atoms held, in a cell of 1.49 nm² by 30 Å, with a dipole correction. Its k-mesh is 2×2 shifted for structures and 3×3 shifted for energies, which are extrapolated from a Gaussian smearing of 0.2 eV. Each energy had a search for lower electronic states. rev-vdW-DF2's also tested for a magnet, and the other methods have spin only where it found one. In a bond or a structure the slab's atoms are marked (s) and the layer's (l), and z is from the slab's highest atom under the layer alone. Atoms count as bonded within 1.22 times the sum of their covalent radii plus 0.1 Å, and hollows of different stacking aren't told apart. Wavenumbers are with the slab held still, so by the reduced mass the stretch of a bond to one of its atoms is too low, by up to about half where that atom is much the lighter. The layer is held still too, so the stretch of a heavy atom's bond to one of its light atoms can be several times too low. The layer's copies are spectators, and whatever the equation names is added to them. Every structure has that same count, which stay whole on the slab but are arranged anew, and its energy is taken against the layer alone, as its own search arranged it, which needn't be the lowest way. What is added can squeeze the spectators into the rest of a small cell, which can cost more than on a wide face at this coverage. Only a metal atom that is added, bare or in a complex, may bond to spectators, and not if one of its ligands is their like. Any other bond to one counts as another species, and so as another step. Whether such a layer would form, or last at a process's temperature, isn't tested here.", "the_layer_alone_in_rev-vdW-DF2": {"copies_by_their_bonds": {"H to 1 Co and 1 Si": 12}}, "known_errors": ["Against 9 binding energies of H, O and small molecules on Ru, Rh and Ir, derived from measurements, the mean absolute error was 0.33 eV (29% of the mean size) in rev-vdW-DF2, 0.49 (43%) in r²SCAN+rVV10, 0.33 (29%) in optB88-vdW and 0.29 (25%) in RPBE. In rev-vdW-DF2, all of them were too strong. RPBE's error is mostly that of NH₃ and two alkanes, which it binds too weakly or not at all. In rev-vdW-DF2, 7 differences between them of over 0.2 eV (0.61 on average) were 25% off, and 100% had the right sign. So rev-vdW-DF2 missed our pass mark (0.2 eV and 25%, with differences under 50% off and 85% right in sign). Trends between faces are barely tested. No measured case had a halogen, a precursor or a large ligand, or was on Mo or a compound.", "In all 26 whole reactions that were checked against tabulated enthalpies (of metal halides, carbonyls and RuO₄), all four methods put the way from the gaseous precursor to the film too far uphill, by a mean 1.6 to 1.9 eV a molecule (47% to 57% of the mean size). Their spread doesn't show this error, and how it's shared among the steps is unknown.", "That check is of clean faces. Among spectators only two values were checked, water's binding among O on Ru and CO's barrier to burning among O on Rh (with 0.44 of a layer, against the measured 0.5), and the mean absolute error was 0.18 eV (20% of the mean size) in rev-vdW-DF2, 0.33 (37%) in r²SCAN+rVV10, 0.18 (21%) in optB88-vdW and 0.27 (30%) in RPBE. These are too few for a pass.", "A lower arrangement may exist. A fragment that is no step's reactant has seldom had such a start.", "Of 161 random states and tops on covered faces, a search twice as long from another seed found one lower by over 0.1 eV for 29 (18%), by 1.12 eV at most, and only a higher one for 25. It found one for 1 of the 2 that had none.", "In 14 random cases with no spin in the narrower cells, VASP's r²SCAN+rVV10 gave the saddles' heights over their two ends within 0.008 eV of this program's on average (1.0% of their mean size), and 0.04 eV at worst."], "search": "The learned potential PET-MAD relaxed 56 starts, and then 32 changes to the lowest. The starts brought the free molecule down onto the layer or into a hole in it, or took its poses from the clean face, so a lower form may lie behind a barrier. Another learned potential relaxed the lowest again. DFT relaxed 5 of the proposed structures.", "reaction": "Co(EtCp)2(g) → Co(EtCp)2*", "its_energy_eV": {"covered": {"rev-vdW-DF2": -1.47, "r²SCAN+rVV10": -1.37, "optB88-vdW": -1.61, "RPBE": 0.0, "range": "1.61 eV, 145% of their mean size (0.24 eV without RPBE)", "signs": "too near zero to tell"}, "clean": {"rev-vdW-DF2": -1.85, "r²SCAN+rVV10": -1.96, "optB88-vdW": -1.95, "RPBE": -0.57}}, "rise_from_the_clean_face_eV": {"rev-vdW-DF2": 0.38, "r²SCAN+rVV10": 0.59, "optB88-vdW": 0.34, "RPBE": 0.57, "range": "0.25 eV, 53% of their mean size (0.25 eV without RPBE)", "signs": "agree"}, "in_rev-vdW-DF2": {"bonded": "C to 1 Si", "bonded_on_the_clean_face": "no bond to the slab", "bonds_to_the_slab_Å": {"C30–Si(s)": [2.0]}, "own_bonds_Å": {"C2–C6": 1.53, "Co1–C9": 2.06, "C6–C9": 1.5, "Co1–C10": 2.04, "C9–C10": 1.43, "Co1–C12": 2.09, "C10–C12": 1.44, "Co1–C14": 2.09, "C12–C14": 1.42, "Co1–C16": 2.03, "C9–C16": 1.44, "C14–C16": 1.44, "C18–C22": 1.53, "Co1–C25": 1.99, "C22–C25": 1.5, "Co1–C26": 1.99, "C25–C26": 1.44, "Co1–C28": 2.03, "C26–C28": 1.43, "C28–C30": 1.5, "Co1–C32": 2.02, "C25–C32": 1.44, "C30–C32": 1.5}, "bader_charge_e": -0.39, "bader_charges_e": {"Co1": 0.65, "C2": 0.03, "C6": 0.07, "C9": -0.09, "C10": -0.12, "C12": -0.1, "C14": -0.1, "C16": -0.12, "C18": 0.03, "C22": 0.07, "C25": -0.09, "C26": -0.12, "C28": -0.12, "C30": -0.47, "C32": -0.13}, "work_function_eV": {"the_layer_alone": 4.3, "with_it": 3.83}, "to_the_nearest_spectators_Å": ["H33–H(l) 2.39", "H33–H(l) 2.51", "C26–H(l) 2.66"], "structure_Å": "Co1 0.00 0.00 4.55; C2 -0.48 -3.76 4.11; H3 -0.90 -3.10 3.33; H4 -0.17 -4.70 3.62; H5 -1.30 -4.01 4.81; C6 0.70 -3.11 4.83; H7 1.08 -3.81 5.59; H8 1.53 -2.97 4.12; C9 0.38 -1.79 5.48; C10 1.33 -0.80 5.87; H11 2.41 -0.85 5.70; C12 0.65 0.29 6.52; H13 1.11 1.19 6.91; C14 -0.74 -0.01 6.51; H15 -1.54 0.61 6.90; C16 -0.91 -1.27 5.85; H17 -1.86 -1.76 5.65; C18 -3.52 1.21 3.91; H19 -3.83 0.59 3.05; H20 -3.38 0.54 4.78; H21 -4.35 1.89 4.14; C22 -2.25 1.99 3.60; H23 -2.43 2.64 2.73; H24 -2.01 2.67 4.44; C25 -1.05 1.14 3.30; C26 0.32 1.56 3.37; H27 0.67 2.53 3.73; C28 1.13 0.47 2.94; H29 2.22 0.48 2.93; C30 0.30 -0.52 2.16; H31 0.64 -1.56 2.30; C32 -1.02 -0.21 2.83; H33 -1.91 -0.83 2.71; Si(s) 0.30 -0.39 0.17; H(l) -1.53 -2.33 0.89; H(l) -3.66 -1.08 0.93; H(l) -0.42 2.12 0.88"}, "notes": ["Co(EtCp)2* is bound differently on the clean face (no bond to the slab), so the two faces' values are of unlike states."], "doubts": ["Some of these results are doubtful; see the notes after them."], "notes_on_the_results": {"doubts": ["Co(EtCp)2* on the clean face has no bond to the surface, but a Bader charge of +0.62 e in rev-vdW-DF2. The energy of such a transfer of charge depends on the cell's area, and these functionals tend to overstate it."]}, "run_times": ["a search for a fragment's layers with the learned potential PET-MAD (179 atoms): 4,039 s on 16 vCPUs (Intel Xeon).", "anneals by molecular dynamics, and relaxations with a learned potential, and not DFT (156 atoms): 36 s on one shared H100.", "relaxations with a learned potential, and not DFT, 2 runs (156 to 189 atoms): 1 to 2 s each on one shared H100.", "rev-vdW-DF2 relaxation of a slab in our DFT code, 9 runs (156 to 189 atoms): 91 to 1,367 s each on 16 vCPUs (AMD EPYC, Intel Xeon).", "rev-vdW-DF2 single point on a slab in our DFT code, with a search for lower electronic states, 4 runs (156 to 189 atoms): 85 to 860 s each on 16 vCPUs (AMD EPYC, Intel Xeon).", "a search for a fragment's poses with the learned potential PET-MAD (177 atoms): 1,733 s on 16 vCPUs (AMD EPYC).", "a search for a fragment's poses among spectators with the learned potential PET-MAD (189 atoms): 1,059 s on 16 vCPUs (Intel Xeon).", "r²SCAN+rVV10 single point on a slab in our DFT code, with a search for lower electronic states, 2 runs (156 to 189 atoms): 405 to 879 s each on 16 vCPUs (AMD EPYC, Intel Xeon).", "optB88-vdW single point on a slab in our DFT code, with a search for lower electronic states, 2 runs (156 to 189 atoms): 81 to 161 s each on 16 vCPUs (AMD EPYC).", "RPBE single point on a slab in our DFT code, with a search for lower electronic states, 2 runs (156 to 189 atoms): 114 to 118 s each on 16 vCPUs (Intel Xeon).", "rev-vdW-DF2 force constants of an adsorbate by finite differences in our DFT code, 6 runs (189 atoms): 866 to 1,808 s each on 16 vCPUs (AMD EPYC, Intel Xeon)."]}